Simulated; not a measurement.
{"formula": "C12H36AgBiI12N4", "space_group": "P-1", "property": "refractive index and optical absorption", "method": {"name": "r²SCAN+rVV10 by independent particles, moved to HSE06's gap, without excitons, local fields, phonons or spin–orbit coupling", "program": "dft", "known_error": "In our tests on 54 crystals with direct gaps over 1.2 eV, it missed the refractive index measured below the gap by 3% on average, while Abbe numbers were about a quarter too high, and absorption near the edge was often only half the measured."}, "notes": ["Local fields would lower the index and the absorption most for light polarised perpendicular to its layers. In our tests on four layered semiconductors, that index less the one within the layers was 0.2 to 0.6 too high, so a large birefringence may be half the real one, and a small one many times too small or of the wrong sign. If p, d or f levels of Bi and I form a band edge, spin–orbit coupling mixes them, which can shrink the spread between polarisations.", "The onsets share the error of HSE06's gap. In our tests on 56 compounds of Tl, Pb or Bi, HSE06 without spin–orbit coupling missed the measured gap by 0.5 eV on average, and was usually too wide.", "Coordinates of k are in the reciprocal axes of the conventional cell.", "The remaining notes are on the crystal's structure and ground state.", "r²SCAN+rVV10 puts Cu's and Ag's filled d levels too high, so such a compound's gap is typically 0.6 to 1.1 eV too narrow, and can close.", "With spin–orbit coupling a gap in r²SCAN+rVV10 is usually too narrow, so it needn't be nearer the real one than the gap without."], "caution": "Some of these results are doubtful; see the notes after them.", "structure": {"cell": {"a": 8.63, "b": 9.34, "c": 12.122, "alpha": 90.06, "beta": 95.14, "gamma": 90.77}, "sites": [["Ag", "1a", 0, 0, 0], ["Bi", "1e", 0.5, 0.5, 0], ["C", "2i", 0.0341, 0.5883, 0.3389], ["C", "2i", 0.0861, 0.4767, 0.259], ["C", "2i", 0.1762, 0.6601, 0.3985], ["C", "2i", 0.3209, 0.1666, 0.6331], ["C", "2i", 0.4142, 0.9967, 0.7812], ["C", "2i", 0.4533, 0.0716, 0.676], ["N", "2i", 0.0515, 0.5968, 0.8006], ["N", "2i", 0.4536, 0.0954, 0.1763], ["H", "2i", 0.0179, 0.6829, 0.8452], ["H", "2i", 0.0368, 0.4641, 0.6019], ["H", "2i", 0.038, 0.3317, 0.7063], ["H", "2i", 0.1117, 0.5275, 0.8545], ["H", "2i", 0.1269, 0.6344, 0.746], ["H", "2i", 0.1536, 0.5242, 0.1961], ["H", "2i", 0.1549, 0.3938, 0.3026], ["H", "2i", 0.2353, 0.7311, 0.3443], ["H", "2i", 0.2137, 0.1077, 0.6086], ["H", "2i", 0.2583, 0.5846, 0.4383], ["H", "2i", 0.2998, 0.2517, 0.6912], ["H", "2i", 0.3115, 0.9273, 0.7677], ["H", "2i", 0.3473, 0.0431, 0.1744], ["H", "2i", 0.3946, 0.0732, 0.8464], ["H", "2i", 0.4481, 0.186, 0.2244], ["H", "2i", 0.4406, 0.864, 0.3057], ["H", "2i", 0.4699, 0.1314, 0.098], ["H", "2i", 0.4767, -0.0079, 0.6135], ["I", "2i", 0.0502, 0.0234, 0.2235], ["I", "2i", 0.1124, 0.7958, 0.5318], ["I", "2i", 0.2029, 0.3081, 0.9766], ["I", "2i", 0.3006, 0.7687, 0.0286], ["I", "2i", 0.3808, 0.2762, 0.4855], ["I", "2i", 0.4591, 0.5419, 0.7471]], "relaxed_in": "r²SCAN+rVV10", "starting_structure": "a measured one from the Crystallography Open Database"}, "values": {"refractive_index_at_long_wavelengths": 2.06, "electronic_permittivity": 4.23, "refractive_index_at_589_nm": 2.2, "refractive_index_at_589_nm_by_polarisation": {"at 34° from a": 2.13, "at 37° from b": 2.21, "at 48° from c": 2.25}, "birefringence_at_long_wavelengths": 0.096, "birefringence_at_589_nm": 0.115, "abbe_number": 8.1, "onset_of_direct_absorption_at_1_per_μm_eV": 2.92, "onset_above_band_gap_eV": 0.0, "onset_of_direct_absorption_at_10_per_μm_eV": 3.16, "direct_absorption_at_589_nm_per_μm": 0, "efficiency_of_an_ideal_solar_cell_0.5_μm_thick_by_direct_absorption_percent": 5.5}, "ground_state": {"method": "r²SCAN+rVV10", "program": "dft", "energy_above_hull_meV_per_atom": 63, "magnetic_order": "none"}, "notes_on_the_results": {"notes": ["Every transition is moved up by 0.47 eV, which makes the least direct gap 2.92 eV, as in HSE06. That is also its band gap.", "The transition across r²SCAN+rVV10's least direct gap, at the zone-boundary point k = (0, 0, 0.5), is allowed: its Kane energy 2|p|²/m is 1.94 eV, as a mean over polarisations. Another strong transition lies only 0.10 eV higher, and isn't counted.", "Some polarisation reaches 1 per μm at 2.92 eV, and at 3.40 eV all of them do, a spread of 0.49 eV. The first polarisation lies nearly perpendicular to the ac plane and the last nearly perpendicular to the ab plane, 88° apart.", "Up to 10 eV, the mean ε₂, smoothed by 0.1 eV, has peaks of 3.0 at 3.3 eV, 5.7 at 4.0 eV, 2.6 at 5.0 eV and 5.6 at 7.5 eV.", "Sunlight (AM1.5G) offers 2.3 mA/cm² above the band gap of 2.92 eV, of which a film 500 nm thick on a mirror, with no reflection at its front, absorbs 2.3. With only the radiative loss of a perfect absorber with that gap, a film's efficiency would be 5.5%.", "Spin–orbit coupling, which is left out, narrows the least direct gap by 0.90 eV, and may move the onsets by as much. The absorption at 589 nm could then be much stronger. The Abbe number would be lower, with the edge so near to blue light. A solar cell's efficiency could be far from this one.", "The remaining notes are on the crystal's structure and ground state.", "The ground state's band edges weren't searched for again with spin–orbit coupling, so its gap with that may be too wide."]}, "run_times": {"this_property": ["HSE06 single point with band energies (66 atoms, 6 k-points, bands at 7 k-points): 55 s on 32 vCPUs (AMD EPYC).", "r²SCAN+rVV10 single point with independent-particle optics (66 atoms, 24 k-points, 12-point k-mesh for the optics, 374 bands, k·p interpolation between the k-points): 84 s on 16 vCPUs (AMD EPYC).", "r²SCAN+rVV10 single point with independent-particle optics (66 atoms, 24 k-points, 1 k-point for the optics, 94 empty bands): 53 s on 16 vCPUs (AMD EPYC).", "Together these used 66 vCPU-minutes."]}}